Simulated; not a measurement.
{"material": "amorphous Ge₁₇S₄₃.₂Se₃₉.₈", "family": "chalcogenide glasses", "design": {"Ge": 17, "As": 0, "Sb": 0, "Si": 0, "Ga": 0, "chalcogens": {"S": 52, "Se": 48}}, "nominal_atomic_percent": {"Ge": 17, "S": 43.16, "Se": 39.84}, "method": "A learned potential (a NEP fitted to r²SCAN-D3) cooled 16 melts of about 400 atoms from 1400 K at 0.5 K/ps in LAMMPS. The melts were cooled under 0.1 GPa, which was then released. The densities and neighbours are the potential's, at 300 K, over the 16 that stayed amorphous. The mean coordination counts an atom's neighbours, which lie within 1.18 times the sum of the covalent radii. The neighbours are counted in the same way. The rest are means over small cells, which the potential quenched faster. r²SCAN-D3 in the DFT code relaxed the atoms without spin, in a cell whose volume the potential had set, and HSE06 was run on the result. A gap lies between a cell's highest filled and lowest empty levels at Γ. The gap without tail states leaves about four orbitals per hundred atoms out of each band. The formation energy is from the elements' crystals, with no correction. The quench is many orders of magnitude faster than any real melt's, and the glass has no hydrogen or pores, so a deposited film may be denser or lighter. This composition may crystallise or unmix when it is really melted. In tests r²SCAN-D3 lowered the potential's resting cells by 20 to 75 meV/atom, so the potential's structures are approximate.", "check_against_measurements": {"summary": "This method's density was compared with 44 bulk chalcogenide glasses. It was 5% low on average and 12% low at worst, and a change between any two was off by 4.4% (root mean square). Between like glasses of one series it did no better than keeping the volume of an atom constant. The error follows the composition, for a reason that is unchecked. Ge–As–Se glasses with at most 25% Ge and at least 60% Se were 6 to 10% too light and GeS₂ 12%, while selenides with 33 to 40% Ge were within 2%, glasses with Ga within about 3%, and tellurides 0 to 5% too light. The number density is the same quantity over the known mean mass, so it has the same errors. No deposited film was compared, and nor was any gap, formation energy or coordination number.", "properties": {"density": {"bar": "met", "least_change_taken_as_resolved": "13%"}, "number density": {"bar": "met", "least_change_taken_as_resolved": "13%"}}}, "density_g_per_cm3": {"mean": 3.099, "standard_error": 0.01}, "atoms_per_nm3": {"mean": 32.374, "standard_error": 0.1}, "mean_coordination": {"mean": 2.345, "standard_error": 0.001}, "formation_energy_ev_per_atom": {"mean": -0.082, "standard_error": 0.003}, "r2scan_gap_ev": {"mean": 1.644, "standard_error": 0.044}, "r2scan_gap_without_tail_states_ev": {"mean": 2.051, "standard_error": 0.02}, "hse06_gap_ev": {"mean": 2.315, "standard_error": 0.05}, "hse06_gap_without_tail_states_ev": {"mean": 2.742, "standard_error": 0.018}, "each_glass_density_g_per_cm3": [3.12, 3.112, 3.13, 3.114, 3.059, 3.064, 3.138, 3.015, 3.104, 3.128, 3.062, 3.049, 3.107, 3.124, 3.103, 3.155], "neighbours": {"Ge": {"Ge": {"number": 0.018, "distance_angstrom": 2.806}, "S": {"number": 2.413, "distance_angstrom": 2.245}, "Se": {"number": 1.587, "distance_angstrom": 2.383}}, "S": {"Ge": {"number": 0.95, "distance_angstrom": 2.245}, "S": {"number": 0.455, "distance_angstrom": 2.051}, "Se": {"number": 0.594, "distance_angstrom": 2.23}}, "Se": {"Ge": {"number": 0.677, "distance_angstrom": 2.383}, "S": {"number": 0.643, "distance_angstrom": 2.23}, "Se": {"number": 0.684, "distance_angstrom": 2.369}}}, "small_cells": {"asked": 6, "relaxed": 6, "with_hse06": 6, "whose_relaxation_ended_early": 0, "with_crystalline_order": 0}, "run_times": ["a learned potential's quench at 0.5 K/ps in LAMMPS, 4 melts to a run, 4 runs (399 to 401 atoms): 5,417 to 5,531 s each on 4 vCPUs (AMD EPYC).", "a learned potential's quench of 6 small cells in LAMMPS (81 atoms): 230 s on 4 vCPUs (AMD EPYC).", "r²SCAN-D3 relaxation, 6 runs (79 to 81 atoms): 160 to 643 s each on 16 vCPUs (AMD EPYC, Intel Xeon).", "r²SCAN-D3 single point, 6 runs (79 to 81 atoms): 9 to 18 s each on 16 vCPUs (AMD EPYC, Intel Xeon).", "HSE06 single point, 6 runs (79 to 81 atoms): 24 to 82 s each on 16 vCPUs (AMD EPYC, Intel Xeon)."]}